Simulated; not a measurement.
{"formula": "MnBO3", "space_group": "C2/c", "property": "vacancy", "of": {"defect": "O vacancy", "site": ["O", "8f", 0.1507, 0.0871, 0.2653], "charge": 0}, "method": {"name": "r²SCAN+U (U = 1.7 eV on Mn) supercell, relaxed in a fixed cell", "program": "dft", "known_error": ""}, "notes": ["It is in a ferromagnetic supercell of 120 atoms that repeats every 10.0 Å.", "With a U, the energy of elemental O has a shift that is fitted to measured formation enthalpies.", "In the compound the chemical potential of O is at most its element's, and wherever it is lower, the vacancy costs less by as much.", "Only the neutral defect was calculated, though in a crystal with a gap a charged one may cost less.", "An element's sites are numbered in the order in which the structure lists them.", "The remaining notes are on the crystal's structure and ground state.", "In our tests on oxides, the gap in r²SCAN with a U missed measured ones by 0.5 eV on average, and was about as often too wide as too narrow.", "r²SCAN+U can choose the wrong magnetic order, or give one to a crystal that really has none."], "structure": {"cell": {"a": 8.234, "b": 4.543, "c": 5.825, "beta": 122.88}, "sites": [["Mn", "4c", 0.25, 0.25, 0], ["B", "4e", 0, 0.2352, 0.25], ["O", "4e", 0, 0.5404, 0.25], ["O", "8f", 0.1507, 0.0871, 0.2653]], "relaxed_in": "r²SCAN+U (U = 1.7 eV on Mn)", "starting_structure": "a calculated one from the Materials Project"}, "values": {"formation_energy_with_its_atom_put_in_its_element_eV": 3.23, "element_as": "O₂'s fitted energy", "change_of_net_moment_muB": 2.0}, "ground_state": {"method": "r²SCAN+U", "program": "dft", "energy_above_hull_meV_per_atom": 0, "magnetic_order": "ferromagnetic"}, "notes_on_the_results": {"notes": ["Of the sites that DFT relaxed, the cheapest is O2.", "Relaxing moves the nearest atom, B, by 0.90 Å outwards. The distances that shorten by 0.4 Å or more, to under 3.6 Å, are 1 B–O from 2.84 to 1.46 Å, 1 B–Mn from 2.93 to 2.47 Å, 1 Mn–O from 3.22 to 2.82 Å, 1 B–B from 3.53 to 2.51 Å, 1 O–O from 2.79 to 2.34 Å, 1 B–O from 3.33 to 2.67 Å and 3 more, which may include new bonds.", "The crystal's gap in r²SCAN+U is 0.50 eV, and the vacancy leaves 1.0 electrons in it, about 0.3 eV above the valence band.", "Taken as a simple anion's, the vacancy frees two electrons. A U can hold them on single atoms, so relaxations were started with them on chosen atoms, and with none chosen. In the lowest, they go partly to 1 Mn at 1.9 Å and 1 Mn at 4.1 Å from the empty site. The moment within those atoms' spheres is 4.0 to 4.1 μB, against 3.4 in the crystal. Of the four starts, three ended in that state. The start on 1 Mn at 1.9 Å and 1 Mn at 2.2 Å ended with them partly on 1 Mn at 1.9 Å and 1 Mn at 2.2 Å, 0.05 eV higher. Other placements may be lower.", "A learned potential (PET-OMat) gave DFT its first guess, and found no other low minimum by pushing the atoms around this vacancy. A further site was relaxed only with that potential, which puts O1 higher, though it can misrank them.", "The remaining notes are on the crystal's structure and ground state.", "The gap depends on the magnetic order: on the k-points of the final runs in r²SCAN+U, an order with opposed spins at +7.6 meV per Mn has a gap about 0.5 eV wider than the given order's."]}, "run_times": {"this_property": ["The learned potential PET-OMat, relaxations of a supercell with a vacancy (119 atoms, 2 defect positions): 1.8 min on 16 vCPUs (Intel Xeon).", "r²SCAN+U relaxation in a fixed cell, 5 runs (12 k-points, spin-polarised): from 3.8 min (119 atoms, 9 steps) to 6.5 min (119 atoms, 12 steps) on 16 vCPUs, summing to 25 min.", "r²SCAN+U single point (10 atoms, 144 k-points, spin-polarised): 11 s on 4 vCPUs (AMD EPYC).", "r²SCAN+U single point, 2 runs (spin-polarised): 18 s (10 atoms, 432 k-points) and 4.5 min (119 atoms, 36 k-points) on 16 vCPUs (AMD EPYC).", "Together these used 8.5 vCPU-hours.", "Its runs, timed or not, include those on the perfect crystal, but not any shared ones behind its element's energy."]}}